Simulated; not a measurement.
{"formula": "YGa6", "space_group": "P4/nbm", "property": "orbital make-up of the electronic states", "method": {"name": "r²SCAN, with Löwdin's projections of the states", "program": "our DFT code", "known_error": "In our tests on 61 crystals, our DFT code and VASP agreed within 0.05 eV on a centre and 1 point on a share nine times in ten, but another choice of orbitals often changes a share by 10 to 60% of itself, and typically moves a centre by 0.1 eV, or by 0.3 for an early metal's d and 0.7 for a metal's p."}, "notes": ["Our DFT code projects the states on free atoms' orbitals, made orthogonal by Löwdin's method, and our own script averages over energy, so counts and shares are approximate.", "A shell's centre is the mean energy of the middle 80% of its filled states, over all its element's atoms, and its marks are the means around their 10% and 90% points. Its count includes its share of the bonds, so a formally empty shell has one too.", "Energies are from the Fermi level, and states are counted down to −17 eV. A shell may have gaps between its marks, so its centre is a mean and needn't be a level. Weight in a distant band can pull a mark far out, and the centre too.", "Densities of states are of both spins, and are converged to about 5%, except beside narrow peaks and in dips. Those at the Fermi level are averaged over about 0.1 eV, so beside a steep edge they take in its tail.", "The rest of the states lies in shells that aren't named, such as most elements' outer s, or in no orbital, as between the atoms. Most metals' empty p shells aren't projected on, so their neighbours' counts and shares take in part of that weight.", "The d shell of Y is wide enough to take in part of the neighbours' states, so its weight in the filled states and at the Fermi level can be too high."], "values": {"filled_shells": {"Y 4d": {"electrons_per_atom": 2.1, "centre_eV": -2.56, "lower_mark_eV": -7.4, "upper_mark_eV": -0.5}, "Ga 4s": {"electrons_per_atom": 1.0, "centre_eV": -6.57, "lower_mark_eV": -10.3, "upper_mark_eV": -2.1}, "Ga 4p": {"electrons_per_atom": 2.0, "centre_eV": -3.91, "lower_mark_eV": -8.9, "upper_mark_eV": -1.1}}, "states_at_the_fermi_level_per_eV_per_atom": 0.14, "mean_states_per_eV_per_atom_in_ranges_from_the_fermi_level": {"−1.5 to 0 eV": 0.33, "−0.3 to 0 eV": 0.15, "0 to 0.3 eV": 0.14, "0 to 1.5 eV": 0.34}, "shares_at_the_fermi_level_percent": {"Ga 4p": 55, "Y 4d": 25, "Ga 4s": 18, "the rest": 3}, "states_at_the_fermi_level_per_eV_per_atom_of_its_element": {"Y 4d": 0.25, "Ga 4s": 0.029, "Ga 4p": 0.092}}, "structure": {"origin_choice": 2, "cell": {"a": 5.933, "c": 7.505}, "sites": [["Y", "2c", 0.75, 0.25, 0], ["Ga", "4g", 0.25, 0.25, 0.1616], ["Ga", "8m", 0.064, 0.936, 0.3499]], "relaxed_in": "r²SCAN", "starting_structure": "a measured one from the Crystallography Open Database"}, "ground_state": {"method": "r²SCAN", "program": "our DFT code", "energy_above_hull_meV_per_atom": 0, "magnetic_order": "none"}, "notes_on_the_results": {"notes": ["Within 1.5 eV of the Fermi level the density of states, per eV and atom and averaged over about 0.1 eV, is highest (0.61) at +1.30 eV. Within 1.5 eV of the Fermi level it is lowest (0.14) at +0.05 eV."]}, "run_times": {"this_property": ["Our DFT code, r²SCAN single point with density of states (14 atoms, 180 k-points, 1,089-point k-mesh for the density of states): 21 s on 16 vCPUs (Intel Xeon)."]}}